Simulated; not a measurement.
{"formula": "La5FeRe3O16", "space_group": "P-1", "property": "magnetocrystalline anisotropy and orbital moments", "method": {"name": "r²SCAN with spin–orbit coupling, by second variation with a local stand-in for r²SCAN's exchange–correlation kernel in the spins' response", "program": "dft", "known_error": "Our tests hardly cover such a crystal, and so don't give its error."}, "notes": ["These values belong to the calculated collinear order, which may well not be the real one, and another order would have others.", "Orbital moments are means over a site's atoms, within atomic spheres, in second variation, and positive where parallel to the atom's spin.", "With 4d and 5d ions we have set three insulators against measurements, whose sizes are uncertain by a factor of two or three. For SrRu₂O₆ and NaOsO₃ r²SCAN gave the measured easy axis, but a smaller size, by up to about five times, or fifteen with canting left out. For (NH₄)₂ReF₆, with rubidium standing in for its ammonium, it gave about twice the size that a powder's susceptibility suggests, and the other sign.", "The finest k-mesh has 400 points, with 179 empty bands and a smearing of 0.05 eV.", "The anisotropy is for 0 K, and includes the dipolar energy. We haven't tested the orbital moments against measurements.", "The remaining notes are on the crystal's structure and ground state.", "The magnetic orders were compared without spin–orbit coupling, which is strong on Re, and can change which is lowest.", "r²SCAN+U can choose the wrong magnetic order, or give one to a crystal that really has none."], "caution": "Some of these results are doubtful; see the notes after them.", "structure": {"cell": {"a": 5.638, "b": 5.635, "c": 10.271, "alpha": 93.43, "beta": 93.66, "gamma": 90.18}, "sites": [["La", "1a", 0, 0, 0], ["La", "2i", 0.0247, 0.5136, 0.698], ["La", "2i", 0.4959, 0.9677, 0.2946], ["Fe", "1h", 0.5, 0.5, 0.5], ["Re", "1b", 0, 0, 0.5], ["Re", "2i", 0.4446, 0.4449, 0.1037], ["O", "2i", 0.0738, 0.0725, 0.684], ["O", "2i", 0.1948, 0.6976, 0.5029], ["O", "2i", 0.2227, 0.2264, 0.1738], ["O", "2i", 0.2342, 0.7035, 0.1339], ["O", "2i", 0.283, 0.1798, 0.4646], ["O", "2i", 0.302, 0.7714, 0.8664], ["O", "2i", 0.306, 0.3099, 0.9359], ["O", "2i", 0.4539, 0.4546, 0.7032]], "relaxed_in": "r²SCAN+U (U = 2.5 eV on Fe)", "starting_structure": "a measured one from the Crystallography Open Database"}, "values": {"anisotropy_constant_MJ_per_m3": 1.52, "anisotropy_energy_meV_per_magnetic_atom": 1.5, "easy_axis": "[0.47 0.46 1]", "hard_axis": "[−0.69 1 −0.03]", "direction_is_clear_of_the_known_error": null, "spin_magnetisation_T": 0.07, "orbital_moments_μB": {"spins along [0.47 0.46 1]": {"Fe": 0.048, "Re1": -0.283, "O1": -0.022, "O2": -0.008}, "spins along [1 0.66 −0.18]": {"Fe": 0.042, "Re1": -0.256, "O1": 0.012, "O2": -0.008}}}, "ground_state": {"method": "r²SCAN+U", "program": "dft", "energy_above_hull_meV_per_atom": 16, "magnetic_order": "ferrimagnetic", "kind_of_order_is_decided_in_this_method": false}, "notes_on_the_results": {"notes": ["In the calculated order, spins are opposed in all of the Fe–Re1 pairs at 3.99 Å and in none of the Fe–Fe pairs at 5.64 Å. An element's sites are numbered as they come in the structure. The real crystal's pattern can be another.", "These values may be far off, even in sign, since it is an insulator whose Re has 2 of one spin's d orbitals, and none of the other's, over 80% full.", "Spin–orbit coupling is added to the collinear state by second variation. In r²SCAN the spin moments within atomic spheres are Fe 3.50, Re1 −0.90, O1 −0.08, O8 0.04 μB. This calculation leaves out the U, so its moments and gap differ from the ground state's. The magnetic atoms are taken to be those of Fe and Re1. Without spin–orbit coupling, and on a rough k-mesh, the gap is about 0.2 eV.", "The easiest direction comes out as [0.47 0.46 1]. Spins along [1 0.66 −0.18] cost 1.54 meV per magnetic atom more, and along [−0.69 1 −0.03], the hardest, 9.87. The barrier between the first two is K = 1.52 MJ/m³, to within about 0.01 from the k-points and their smearing.", "In meV per magnetic atom, the energy along [1 0.66 −0.18] less that along [0.47 0.46 1] is made of +1.53 from spin–orbit coupling in second variation and +0.01 from the dipolar fields of every atom's moment, an anion's too (without a sample's shape). Half the change in each element's spin–orbit energy is La −0.05, Fe −0.06, Re +1.59, O −0.01. That splits what two elements cause together equally between them, and would add up to the first part if second order were exact.", "The anisotropy field 2|K|/M would be 53.1 T and the hardness 19.25, but no field, magnetic hardness or energy product is given as a value where μ₀M is under 0.2 T.", "The DFT code's own check of how the spins respond is poor here, so second variation may be far off a self-consistent result.", "The remaining notes are on the crystal's structure and ground state.", "The magnetic order is undecided, since the lowest states are too close to rank with confidence.", "The crystal has moments on Re, which has no U, and in our tests on such compounds the gap in r²SCAN+U was typically a third of HSE06's."]}, "run_times": {"this_property": ["r²SCAN single point with force-theorem magnetic anisotropy, 2 runs (25 atoms, 50 k-points, spin-polarised): 81 s and 5.3 min (400-point k-mesh for the non-self-consistent bands) on 16 vCPUs (AMD EPYC).", "pymatgen, Ewald sums of magnetic dipoles: 1 s on 4 vCPUs (AMD EPYC).", "Together these used 1.8 vCPU-hours."]}}